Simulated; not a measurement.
{"formula": "Co13Pt3", "space_group": "P-6m2", "property": "Bader charges", "method": {"name": "r²SCAN, with Bader's analysis of the density", "program": "our DFT code", "known_error": "In our tests on over 100 crystals, our DFT code's and VASP's mean charges of an element differed by 0.01 e in the median, and by about 0.3 e at most, in perchlorates, where our DFT code's match a calculation with all the electrons."}, "notes": ["Sites are numbered by element in the order of the structure's list, and are given only where an element's atoms differ by 0.05 e or more.", "A Bader charge is not an oxidation state: in a salt it's usually smaller, and in an alloy it also counts how the atoms share the space.", "Our own script averages the atoms' charges, and gives any maximum of the density on a bond between two like atoms of a non-metal or metalloid to those atoms.", "Electrons between the atoms, as in an electride, count as an atom's unless the density has a maximum there.", "The values leave out spin–orbit coupling.", "The remaining notes are on the crystal's structure and ground state.", "r²SCAN puts the magnetic metals Cr, Fe and Co too low in energy beside many of their compounds, so one that has been made can seem unstable, most of all where that element is among its competing phases.", "r²SCAN can give a metal moments that are too large, or that the real one lacks, and can choose the wrong order."], "structure": {"cell": {"a": 5.125, "c": 8.257}, "sites": [["Co", "1a", 0, 0, 0], ["Co", "3j", 0.4937, 0.5063, 0], ["Co", "3k", 0.8425, 0.1575, 0.5], ["Co", "6n", 0.163, 0.837, 0.2454], ["Pt", "1d", "1/3", "2/3", 0.5], ["Pt", "2i", "2/3", "1/3", 0.2503]], "relaxed_in": "r²SCAN", "starting_structure": "a calculated one from the Alexandria database"}, "values": {"mean_charges_e": {"Co": 0.21, "Pt": -0.93}, "charges_of_unlike_sites_e": {"Co1": 0.02, "Co2": 0.18, "Co3": 0.3, "Co4": 0.22}, "mean_basin_volumes_Å3": {"Co": 10.5, "Pt": 17.1}}, "ground_state": {"method": "r²SCAN", "program": "our DFT code", "energy_above_hull_meV_per_atom": 40, "magnetic_order": "ferromagnetic"}, "run_times": {"this_property": ["Our DFT code, r²SCAN single point with Bader charges (16 atoms, 600 k-points, spin-polarised): 85 s on 16 vCPUs (AMD EPYC)."]}}